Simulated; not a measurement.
{"step": "Rh(cod)(Cp)* → Rh(cyclo[CH2CH2CHCHCH2CHCHCH])(Cp)* + H*", "covered_by": "O*, 14 in the cell, or 7.9 a nm²", "abbreviations": {"cod": "1,5-cyclooctadiene, C8H12", "Cp": "cyclopentadienyl, C5H5"}, "face": "Rh(211)", "about": "Part of a network of reactions for the thermal atomic layer deposition of Rh on itself. The slab was cut from the crystal at rev-vdW-DF2's lattice (a = 3.811 Å), and is 8.4 Å thick, with its lowest 50% of atoms held. It has (111) terraces three atoms wide, between (100) steps. In rev-vdW-DF2's tests of this slab with Cl, CO and an adatom, a finer k-mesh than the energies' moved an energy of adsorption by up to 0.02 eV (1.3%), a wider cell (where the site was the same) by 0.006 eV (0.4%), and more held layers by 0.03 eV (1.7%), where the percentages are of those energies' mean size. The clean slab has no moment in rev-vdW-DF2, but r²SCAN+rVV10 has a magnetic state that is 2 meV an atom lower, which isn't used.", "method": "Plane-wave PAW DFT in our DFT code. rev-vdW-DF2 made the structures and vibrations, from starts that learned potentials proposed, and r²SCAN+rVV10, optB88-vdW and RPBE are single points on those structures. optB88-vdW is close kin to rev-vdW-DF2, so their agreement shows little. RPBE has no dispersion, so it binds large fragments too weakly, to the slab and to each other. A star marks what is adsorbed. Energies are electronic, with no zero-point energy unless they say so. PET-MAD ran with D3 dispersion. The slab is Rh120, with its lowest 60 atoms held, in a cell of 1.78 nm² by 27.5 Å, with a dipole correction. Its k-mesh is 2×2 shifted for structures and 2×2 shifted for energies, which are extrapolated from a Gaussian smearing of 0.2 eV. Each energy had a search for lower electronic states. rev-vdW-DF2's also tested for a magnet, and the other methods have spin only where it found one. In a bond or a structure the slab's atoms are marked (s) and the layer's (l), and z is from the slab's highest atom under the layer alone. Atoms count as bonded within 1.22 times the sum of their covalent radii plus 0.1 Å, and hollows of different stacking aren't told apart. Wavenumbers are with the slab held still, so by the reduced mass the stretch of a bond to one of its atoms is too low, by up to about half where that atom is much the lighter. The layer is held still too, so the stretch of a heavy atom's bond to one of its light atoms can be several times too low. The layer's copies are spectators, and whatever the equation names is added to them. Every structure has that same count, which stay whole on the slab but are arranged anew, and its energy is taken against the layer alone, as its own search arranged it, which needn't be the lowest way. What is added can squeeze the spectators into the rest of a small cell, which can cost more than on a wide face at this coverage. Only a metal atom that is added, bare or in a complex, may bond to spectators, and not if one of its ligands is their like. Any other bond to one counts as another species, and so as another step. Whether such a layer would form, or last at a process's temperature, isn't tested here. Each reactant and product is at its lowest found, in a cell of its own with the whole layer. But Rh(cod)(Cp)* was sought by landing the free molecule, so a lower form may lie behind a barrier. A path may pass through such a form, and the values still count from the given one.", "the_layer_alone_in_rev-vdW-DF2": {"copies_by_their_bonds": {"O to 3 Rh": 13, "O to 2 Rh": 1}}, "search": "The learned potential PET-MAD began 18 scans and 40 guesses with the bonds half made, tried tops in 64 further arrangements of the spectators, and refined the lowest. DFT tried 3 of its lowest paths, and a lower one may exist. Moves between sites, of the spectators too, are taken to be faster than the step.", "known_errors": ["Against 15 barriers of small molecules on Ru, Rh, Ir and NiAl, derived from measurements (three are those of functionals that match molecular beams, one of them RPBE), the mean absolute error was 0.41 eV (46% of the mean size) in rev-vdW-DF2, 0.50 (55%) in r²SCAN+rVV10, 0.35 (39%) in optB88-vdW and 0.16 (18%) in RPBE. On average rev-vdW-DF2 put the 7 from the gas 0.56 eV (77%) too low, the 5 splittings on the surface 0.29 eV (31%) too low and the 3 recombinations 0.28 eV (22%) too high. In rev-vdW-DF2, 29 differences between them of over 0.2 eV (0.87 on average) were 58% off, and 86% had the right sign. So rev-vdW-DF2 missed our pass mark (0.2 eV and 25%, with differences under 50% off and 85% right in sign). RPBE met it. Trends between faces are barely tested. No measured case had a halogen, a precursor or a large ligand, or was on Mo or a silicide.", "In all 26 whole reactions that were checked against tabulated enthalpies (of metal halides, carbonyls and RuO₄), all four methods put the way from the gaseous precursor to the film too far uphill, by a mean 1.6 to 1.9 eV a molecule (47% to 57% of the mean size). Their spread doesn't show this error, and how it's shared among the steps is unknown.", "That check is of clean faces. Among spectators only two values were checked, water's binding among O on Ru and CO's barrier to burning among O on Rh (with 0.44 of a layer, against the measured 0.5), and the mean absolute error was 0.18 eV (20% of the mean size) in rev-vdW-DF2, 0.33 (37%) in r²SCAN+rVV10, 0.18 (21%) in optB88-vdW and 0.27 (30%) in RPBE. These are too few for a pass.", "A lower arrangement may exist. A fragment that is no step's reactant has seldom had such a start.", "Of 161 random states and tops on covered faces, a search twice as long from another seed found one lower by over 0.1 eV for 29 (18%), by 1.12 eV at most, and only a higher one for 25. It found one for 1 of the 2 that had none.", "In 14 random cases with no spin in the narrower cells, VASP's r²SCAN+rVV10 gave the saddles' heights over their two ends within 0.008 eV of this program's on average (1.0% of their mean size), and 0.04 eV at worst."], "outcome": "The top is a saddle that was converged on DFT's forces, with a negative curvature along its mode. DFT relaxations from its two sides gave the structures before and after it. Those could stop at 0.05 eV/Å, so either may be a shelf and no true minimum.", "top_above_the_reactants_eV": {"covered": {"rev-vdW-DF2": 0.92, "optB88-vdW": 1.01}, "clean": {"rev-vdW-DF2": 0.43, "r²SCAN+rVV10": 0.44, "optB88-vdW": 0.51, "RPBE": 0.53}}, "top_above_the_free_molecule_eV": {"covered": {"rev-vdW-DF2": -0.15, "r²SCAN+rVV10": -0.69, "optB88-vdW": -0.08, "RPBE": 3.45, "range": "4.14 eV, 379% of their mean size (0.61 eV without RPBE)", "signs": "differ, but only by RPBE's"}, "clean": {"rev-vdW-DF2": -2.74, "r²SCAN+rVV10": -3.32, "optB88-vdW": -2.55, "RPBE": 0.71}}, "rise_of_the_top_from_the_clean_face_eV": {"rev-vdW-DF2": 2.59, "r²SCAN+rVV10": 2.64, "optB88-vdW": 2.47, "RPBE": 2.74, "range": "0.27 eV, 10% of their mean size (0.17 eV without RPBE)", "signs": "agree"}, "entrance": "PET-MAD pressed the molecule through the layer onto the slab and lifted it off in several ways, and DFT relaxed only the highest point of the lowest one or two, with the height of its centre held and springs that keep its bonds from stretching far, which can raise it. A point whose layer then moved by over 0.8 Å is passed over, so the easiest way in may be lower. It lay 3.2 Å from the slab, and at -0.61 eV against the free molecule in rev-vdW-DF2. So no clear barrier over the gas was seen, but the potential may hide one further in.", "rates": {"about": "By transition-state theory, at kT/h over the highest in free energy of the top and the two sides, with no tunnelling, diffusion or count of equivalent paths. Where two fragments meet, a constant is per site, and is to be multiplied by both coverages. The adsorbate's atoms vibrate harmonically on a rigid slab, with imaginary modes and those under 50 cm⁻¹ raised to that, which understates the entropy of what is loosely bound. They leave out the layer's own vibrations and the entropy of its arrangements. The products apart have no energy here, so no rise to them is counted.", "°C": [200, 300, 400], "forward": {"rev-vdW-DF2_zero_point_change_to_the_top_eV": -0.09, "rev-vdW-DF2_prefactor_over_the_top_at_300_°C_per_s": "4.5e+12", "log10_rate_constant_per_s": {"rev-vdW-DF2": [3.8, 5.3, 6.4], "r²SCAN+rVV10": [2.2, 4.0, 5.3], "optB88-vdW": [2.7, 4.5, 5.7], "RPBE": [4.3, 5.8, 6.8], "range": [2.1, 1.8, 1.5], "range_without_RPBE": [1.6, 1.3, 1.1]}}, "from_the_gas": {"about": "Of an ideal gas that is trapped at every collision, and then either leaves or takes this step, on 15 sites a nm². It assumes a free way to where the path begins, which may be a ready hole in the layer, so the real chance may be orders of magnitude lower.", "collisions_per_site_and_s_at_10_Pa": [4900.0, 4400.0, 4100.0], "log10_chance_per_collision_if_the_way_in_is_free": {"rev-vdW-DF2": [-4.7, -5.1, -5.3], "r²SCAN+rVV10": [0.0, -0.5, -1.3], "optB88-vdW": [-5.4, -5.7, -5.8], "RPBE": [-43.0, -36.7, -32.2], "range": [43.0, 36.2, 30.9], "range_without_RPBE": [5.4, 5.2, 4.5]}}}, "in_rev-vdW-DF2": {"apart": {"Rh(cod)(Cp)*": "Rh to 5 Rh; C to 1 Rh (×5)"}, "along_the_path": {"before": {"eV_against_the_top_on_the_structures_mesh": -0.35, "parting_C16–H18_Å": 1.1, "bonded": "Rh to 3 Rh; C to 1 Rh (×4)"}, "top": {"eV_against_the_top_on_the_structures_mesh": 0.0, "parting_C16–H18_Å": 1.48, "bonded": "Rh to 3 Rh; C to 1 Rh (×5); H to 2 Rh"}, "after": {"eV_against_the_top_on_the_structures_mesh": -0.49, "parting_C16–H18_Å": 2.77, "bonded": "Rh to 3 Rh; C to 1 Rh (×5); H to 3 Rh"}}, "at_the_top": {"bonds_to_the_slab_Å": {"Rh1–Rh(s)": [2.56, 2.72, 3.03], "C14–Rh(s)": [2.15], "C16–Rh(s)": [2.36], "H18–Rh(s)": [1.74, 1.8], "C22–Rh(s)": [2.25], "C24–Rh(s)": [2.1], "C30–Rh(s)": [2.09]}, "own_bonds_Å": {"Rh1–C2": 2.3, "Rh1–C4": 2.27, "C2–C4": 1.39, "C4–C6": 1.5, "C6–C9": 1.54, "Rh1–C12": 2.13, "C9–C12": 1.55, "C12–C14": 1.47, "C14–C16": 1.44, "C2–C19": 1.51, "C16–C19": 1.52, "C22–C24": 1.47, "Rh1–C26": 2.31, "C24–C26": 1.49, "Rh1–C28": 2.25, "C26–C28": 1.42, "C22–C30": 1.48, "C28–C30": 1.47}, "bader_charge_e": 0.37, "bader_charges_e": {"Rh1": 0.33, "C2": -0.09, "C4": -0.07, "C6": 0.05, "C9": 0.04, "C12": -0.05, "C14": -0.09, "C16": -0.05, "C19": 0.05, "C22": -0.11, "C24": -0.08, "C26": -0.07, "C28": -0.07, "C30": -0.09}, "work_function_eV": {"the_layer_alone": 5.82, "with_it": 4.65}, "wavenumbers_cm-1": "529i 66 85 96 128 142 164 175 192 212 224 239 253 284 287 319 325 337 354 380 428 470 551 566 569 606 690 694 740 758 768 785 803 817 819 823 845 864 873 899 927 934 951 965 973 996 998 1013 1031 1050 1063 1068 1093 1099 1101 1150 1169 1174 1202 1216 1221 1240 1260 1271 1279 1306 1317 1326 1349 1357 1372 1378 1408 1429 1434 1459 1509 2911 2933 2948 2955 2964 2970 2973 2977 2980 2992 3013 3041 3044 3069 3125 3144", "to_the_nearest_spectators_Å": ["H23–O(l) 2.07", "H31–O(l) 2.10", "H5–O(l) 2.33"], "structure_Å": "Rh1 0.00 0.00 1.16; C2 1.12 -1.77 2.12; H3 1.87 -2.00 1.36; C4 1.33 -0.63 2.88; H5 2.28 -0.11 2.73; C6 0.57 -0.34 4.15; H7 0.73 0.72 4.42; H8 0.99 -0.92 4.98; C9 -0.94 -0.62 4.01; H10 -1.50 0.12 4.60; H11 -1.20 -1.59 4.45; C12 -1.49 -0.58 2.56; H13 -2.31 0.14 2.47; C14 -1.93 -1.86 1.97; H15 -3.02 -2.04 1.92; C16 -1.09 -3.03 2.00; H17 -1.61 -3.99 2.13; H18 -0.51 -3.29 0.66; C19 0.30 -2.95 2.59; H20 0.86 -3.86 2.32; H21 0.21 -2.95 3.69; C22 -0.01 3.83 0.68; H23 0.03 4.92 0.76; C24 -1.11 3.20 1.45; H25 -1.68 3.86 2.12; C26 -0.52 2.02 2.14; H27 -0.97 1.70 3.08; C28 0.87 1.96 1.86; H29 1.62 1.65 2.58; C30 1.22 3.05 0.95; H31 2.06 3.64 1.34; Rh(s) 0.12 1.03 -1.69; Rh(s) -2.03 0.57 -0.29; Rh(s) -1.37 -1.99 -0.10; Rh(s) -0.94 -4.72 -0.35; Rh(s) -0.38 3.65 -1.53; Rh(s) -2.51 3.13 -0.10; Rh(s) 1.99 2.73 -0.98; O(l) -1.25 6.46 0.23; O(l) 2.72 5.51 0.65; O(l) 3.46 0.27 0.76"}}, "notes": ["In RPBE the reactant lies above the free molecule at this structure, so barriers and rates from that state mean little there."], "doubts": ["Some of these results are doubtful; see the notes after them."], "notes_on_the_results": {"doubts": ["Rh(cod)(Cp)*, with the layer, moves an atom of the slab by about 0.81 Å, so it doesn't simply lie on the face as that was cut.", "Rh(cod)(Cp)* has a ring that lies on the surface, and holds its Rh by only one carbon, so it's well on the way to splitting.", "Rh(cod)(Cp)* on the clean face has a ring that lies on the slab, and holds its Rh by only one carbon, so it's well on the way to splitting."]}, "run_times": ["a search for a fragment's layers with the learned potential PET-MAD (160 atoms): 5,590 s on 16 vCPUs (Intel Xeon).", "anneals by molecular dynamics, and relaxations with a learned potential, and not DFT (134 atoms): 45 s on one shared H100.", "relaxations with a learned potential, and not DFT (134 atoms): 1 s on one shared H100.", "rev-vdW-DF2 relaxation of a slab in our DFT code, 5 runs (134 atoms): 206 to 1,100 s each on 16 vCPUs (AMD EPYC, Intel Xeon).", "rev-vdW-DF2 single point on a slab in our DFT code, with a search for lower electronic states, 4 runs (134 to 165 atoms): 84 to 1,763 s each on 16 vCPUs (AMD EPYC, Intel Xeon).", "a search for a fragment's poses with the learned potential PET-MAD (151 atoms): 1,930 s on 16 vCPUs (Intel Xeon).", "a search for a step's saddles with the learned potential PET-MAD, 2 runs (151 to 165 atoms): 1,400 to 2,792 s each on 16 vCPUs (Intel Xeon).", "a search for a fragment's poses among spectators with the learned potential PET-MAD (165 atoms): 2,946 s on 16 vCPUs (AMD EPYC).", "rev-vdW-DF2 search for a saddle and its ends in our DFT code, with the learned potential PET-MAD choosing the steps (165 atoms): 9,369 s on 16 vCPUs (Intel Xeon).", "r²SCAN+rVV10 single point on a slab in our DFT code, with a search for lower electronic states, 2 runs (134 to 165 atoms): 793 to 945 s each on 16 vCPUs (Intel Xeon).", "optB88-vdW single point on a slab in our DFT code, with a search for lower electronic states, 2 runs (134 to 165 atoms): 98 to 142 s each on 16 vCPUs (AMD EPYC).", "RPBE single point on a slab in our DFT code, with a search for lower electronic states, 2 runs (134 to 165 atoms): 69 to 154 s each on 16 vCPUs (AMD EPYC, Intel Xeon).", "rev-vdW-DF2 force constants of an adsorbate by finite differences in our DFT code, 6 runs (165 atoms): 1,697 to 5,309 s each on 16 vCPUs (AMD EPYC, Intel Xeon)."]}